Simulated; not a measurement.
{"formula": "CuZrTiSe4", "space_group": "Imma", "property": "band gap", "method": {"name": "HSE06, without phonons or spin–orbit coupling", "program": "dft", "known_error": "In our tests on 44 magnetic insulators of 3d metals, HSE06 missed the measured gap, mostly an edge of absorption, by 0.7 eV on average, and was usually too wide."}, "notes": ["The least direct gap is taken within one spin.", "HSE06's band edges were sought on its k-mesh, at points where the ground state's bands lie at or near their edges, and where its own levels pointed to a narrower gap. So a place that symmetry doesn't fix is usually taken from those bands, and is only rough.", "HSE06 can hold up moments and open a false gap in a compound that is really a metal, as many with one d electron or a mixed valence are.", "Coordinates of k are in the reciprocal axes of the conventional cell.", "The remaining notes are on the crystal's structure and ground state.", "Without a U, r²SCAN can turn an insulating sulfide or selenide with moments into a metal, as r²SCAN did GaV₄S₈ in our tests, though most such metals had no gap in HSE06 either.", "r²SCAN can give a metal moments that are too large, or that the real one lacks, and can choose the wrong order."], "values": {"band_gap_eV": 0.3, "gap_type": "indirect", "valence_top_at": "near k = (0.5, 0, 0)", "conduction_bottom_at": "Γ", "least_direct_gap_eV": 0.35, "least_direct_gap_at": "Γ", "sizes_of_the_largest_moments_within_atomic_spheres_μB": {"Ti": 0.83}}, "structure": {"cell": {"a": 7.563, "b": 7.647, "c": 10.735}, "sites": [["Cu", "4e", 0, 0.25, 0.6301], ["Zr", "4a", 0, 0, 0], ["Ti", "4c", 0.25, 0.25, 0.25], ["Se", "8h", 0, 0.0125, 0.2507], ["Se", "8i", 0.25, 0.25, 0.4941]], "relaxed_in": "r²SCAN", "starting_structure": "a calculated one from the Alexandria database"}, "ground_state": {"method": "r²SCAN", "program": "dft", "energy_above_hull_meV_per_atom": 30, "band_gap_eV": 0.0, "magnetic_order": "ferromagnetic"}, "notes_on_the_results": {"notes": ["Both edges belong to the majority spin."]}, "run_times": {"this_property": ["HSE06 single point with band energies, 2 runs (14 atoms, 48 k-points, spin-polarised): 2.0 min (bands at 7 k-points) and 2.1 min (bands at 4 k-points) on 16 vCPUs (AMD EPYC).", "HSE06 single point with band energies (14 atoms, 48 k-points, bands at 7 k-points, spin-polarised): 77 s on 32 vCPUs (AMD EPYC).", "PBEsol+U single point, 2 runs (14 atoms, 2×2×2 k-mesh, spin-polarised): 7 to 9 s each on 4 vCPUs (AMD EPYC).", "PBEsol+U search for the lowest filling of the orbitals (14 atoms, 2×2×2 k-mesh, spin-polarised, light settings): 91 s on 4 vCPUs (AMD EPYC).", "Together these used 1.9 vCPU-hours."]}}